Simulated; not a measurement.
{"series": "Oxygen vacancies in amorphous InGaZnO₄", "what_changes": "the site, named by the metals about the O that was taken out", "about": "These values are gathered from the members' own records, and the series may have further members that aren't given here. A pair of members is compared in the methods that have both. The methods disagree on it if two put it in opposite orders, each by more than any stated margin, and it's otherwise too close to tell if one is within that margin. Signs are counted likewise. A percentage is null where the mean size is within the margin. Agreement between methods doesn't show that they're right.", "quantities": [{"quantity": "the level (+2/0) from the conduction edge, in eV"}, {"quantity": "the level (+2/0) from the conduction edge once each charge has made the most downhill of its lowest few hops, if any, in eV"}, {"quantity": "the level (+2/0) from the conduction edge with both charges at the chosen site, before any settling elsewhere, in eV"}, {"quantity": "the formation energy at charge +2, in eV"}, {"quantity": "the formation energy at charge 0, in eV"}, {"quantity": "the barrier of the lowest hop found at charge +2 (the vacancy moves), in eV", "methods_and_checks": ["Plane-wave PAW DFT, in periodic amorphous cells of about 72 metal atoms that a learned potential quenched and r²SCAN relaxed. r²SCAN found the structures, and the hybrids are single points there. DD-PBE0 has 1/ε∞ of exact exchange, and HISS is a double range-separated hybrid. \"HSE06, relaxed\" is no single point, but has each structure converged again in HSE06. At each charge DFT relaxed starting structures about the site, and for a full shell that stayed there a learned potential proposed more. The lowest form at the site was taken, which needn't be the lowest in the cell. Where hops were searched, it then settled, step by step, into any lower minimum that it reaches with its electrons kept, either over less than 0.2 eV or, if that minimum is no hop away, by a way no higher than its lowest hop. Values are for the settled form unless they say otherwise. A vacancy lies at that O site of the perfect film which is left over when all O are matched to those by the least movement, so it can move while trapped electrons stay on some of the same metals. An ionised one often settles at another site, and its main level then includes that move. Annealing, which wasn't done, would let an ionised one find lower sites and the glass close up further about it, and so raise its levels. A hop moves an O or H by over 1.5 Å to another site, or changes what an H is bonded to. It keeps any trapped electrons at every minimum and saddle on its way, and in r²SCAN has a barrier back of at least 0.15 eV. Its barrier is r²SCAN's highest saddle over the start, with no zero-point energy or correction for images. Where it has several, those within 0.1 eV of that one were tested too, and some lower ones, as where its prefactor is large. Its rate adds the waiting time over any of them that lengthens the wait by a quarter or more in some method. An untested one may still be the slowest. A rate is along that one way, and counts no time in any minimum but the start. A hop's end may fall further. A single hop may be undone, so these aren't the activation energies of diffusion. A hop is a site's lowest of its sort in r²SCAN, even where the defect would sooner ionise. A site has no value where none of that sort was converged, and may have none where its search suggests a lower one, so those that have one needn't be typical. Nor has it one in a method in which the hop is shallow, with a filled level at its start or a counted saddle over the conduction edge or within 0.3 eV of it. Against the RPA at the same structures, 36 barriers of defects with H were on average 12% lower in r²SCAN, and 7 to 8% in HSE06 and DD-PBE0, while HISS's scattered by 12%. For 24 of bare vacancies, the root mean square difference was 5% in HSE06 and DD-PBE0, 10% in r²SCAN and 14% in HISS. Converged again in cells eight times as large, in r²SCAN at the lower cutoff, 61 barriers moved by 0.10 eV (root mean square; 12% of their mean), and most where the defect rearranges the film widely. Nine more had saddles whose filled level lay over r²SCAN's conduction edge or within 0.3 eV of it, and at least four of those ionised. Even with their electrons kept at the defect, the nine fell by 25% on average (17% in HSE06 at those structures), and two by over 75%. We found no measured barrier or rate that is known to be this defect's, so these values are unchecked. Models of films' anneals and transistors' drift that were built on like calculations have missed their tests against measurements."], "members": [{"member": "cell 1, site 119 (In2Ga)", "r²SCAN": 0.3, "DD-PBE0": 0.38, "HISS": 0.48}, {"member": "cell 1, site 157 (GaZn2)", "note": "Its own metals are Zn4.", "r²SCAN": 0.55, "HSE06": 0.55, "DD-PBE0": 0.57, "HISS": 0.64, "HSE06, relaxed": 0.54}, {"member": "cell 1, site 162 (In2Zn)", "note": "Its defect led to a lower form of the cell.", "r²SCAN": 0.43, "HSE06": 0.51, "DD-PBE0": 0.54, "HISS": 0.68, "HSE06, relaxed": 0.51}, {"member": "cell 1, site 77 (In2Zn2)", "HSE06": 0.7, "DD-PBE0": 0.72, "HISS": 0.8, "HSE06, relaxed": 0.73}, {"member": "cell 1, site 81 (InGa2)", "r²SCAN": 0.29, "HSE06": 0.28, "DD-PBE0": 0.28, "HISS": 0.28, "HSE06, relaxed": 0.26}, {"member": "cell 1, site 94 (In3)", "r²SCAN": 0.36, "HSE06": 0.4, "DD-PBE0": 0.4, "HISS": 0.43, "HSE06, relaxed": 0.39}, {"member": "cell 1, site 97 (InGa2Zn)", "note": "Its defect led to a lower form of the cell.", "r²SCAN": 0.45, "HSE06": 0.45, "DD-PBE0": 0.46, "HISS": 0.48, "HSE06, relaxed": 0.45}, {"member": "cell 1, site 98 (InGaZn)", "note": "Its own metals are In2GaZn.", "HISS": 0.37}, {"member": "cell 2, site 100 (InGaZn)", "r²SCAN": 0.5, "HSE06": 0.53, "DD-PBE0": 0.55, "HSE06, relaxed": 0.53}, {"member": "cell 2, site 132 (Ga2Zn)", "r²SCAN": 0.99, "HSE06": 1.09, "DD-PBE0": 1.11, "HISS": 1.22, "HSE06, relaxed": 1.1}, {"member": "cell 2, site 134 (In3Zn)", "r²SCAN": 0.18, "HSE06": 0.16, "HISS": 0.05, "HSE06, relaxed": 0.18}, {"member": "cell 2, site 136 (GaZn2)", "r²SCAN": 1.21, "HSE06": 1.31, "DD-PBE0": 1.36, "HISS": 1.51, "HSE06, relaxed": 1.31}, {"member": "cell 2, site 148 (In2GaZn)", "r²SCAN": 0.67, "HSE06": 0.67, "DD-PBE0": 0.68, "HISS": 0.67, "HSE06, relaxed": 0.66}, {"member": "cell 2, site 164 (InGaZn)", "r²SCAN": 0.65, "HSE06": 0.69, "DD-PBE0": 0.71, "HISS": 0.78}, {"member": "cell 2, site 83 (InGaZn2)", "HSE06": 0.68, "DD-PBE0": 0.72, "HISS": 0.99}, {"member": "cell 2, site 89 (Ga2Zn)", "r²SCAN": 0.64, "HSE06": 0.69, "DD-PBE0": 0.68}, {"member": "cell 3, site 109 (InZn3)", "r²SCAN": 1.21, "HSE06": 1.37, "DD-PBE0": 1.4, "HISS": 1.62, "HSE06, relaxed": 1.41}, {"member": "cell 3, site 110 (In2Zn)", "r²SCAN": 0.67, "HSE06": 0.71, "DD-PBE0": 0.74, "HISS": 0.93, "HSE06, relaxed": 0.71}, {"member": "cell 3, site 113 (InGa2)", "r²SCAN": 0.22, "HSE06": 0.2, "DD-PBE0": 0.2, "HISS": 0.19, "HSE06, relaxed": 0.2}, {"member": "cell 3, site 119 (InGaZn2)", "note": "Its own metals are In2Zn2.", "r²SCAN": 0.64, "HSE06": 0.68, "DD-PBE0": 0.7, "HISS": 0.77, "HSE06, relaxed": 0.67}, {"member": "cell 3, site 145 (Ga2Zn)", "r²SCAN": 0.49, "HSE06": 0.48, "DD-PBE0": 0.47, "HISS": 0.4, "HSE06, relaxed": 0.48}, {"member": "cell 3, site 151 (In3Zn)", "r²SCAN": 0.49, "HSE06": 0.47, "DD-PBE0": 0.43, "HISS": 0.3, "HSE06, relaxed": 0.48}, {"member": "cell 3, site 72 (In2GaZn)", "r²SCAN": 0.28, "HSE06": 0.28, "DD-PBE0": 0.29, "HISS": 0.3, "HSE06, relaxed": 0.28}, {"member": "cell 4, site 102 (Ga2Zn2)", "note": "Its own metals are Ga2Zn.", "r²SCAN": 0.7, "HSE06": 0.78, "DD-PBE0": 0.81, "HISS": 0.88, "HSE06, relaxed": 0.78}, {"member": "cell 4, site 106 (GaZn3)", "note": "Its own metals are GaZn2.", "r²SCAN": 0.61, "HSE06": 0.72, "DD-PBE0": 0.75, "HISS": 0.91, "HSE06, relaxed": 0.73}, {"member": "cell 4, site 122 (In2Zn)", "note": "Its own metals are In3.", "r²SCAN": 0.54, "HSE06": 0.53, "DD-PBE0": 0.53, "HISS": 0.5, "HSE06, relaxed": 0.53}, {"member": "cell 4, site 130 (Ga2Zn)", "r²SCAN": 0.9, "HSE06": 0.94, "DD-PBE0": 0.97, "HISS": 1.09, "HSE06, relaxed": 0.93}, {"member": "cell 4, site 136 (In3Ga)", "r²SCAN": 0.39, "HISS": 0.31, "HSE06, relaxed": 0.36}, {"member": "cell 4, site 162 (InGaZn)", "note": "Its own metals are InGa2Zn.", "r²SCAN": 0.74, "HSE06": 0.78, "DD-PBE0": 0.79, "HISS": 0.87, "HSE06, relaxed": 0.79}, {"member": "cell 4, site 73 (In2Ga)", "r²SCAN": 0.53, "HSE06": 0.56, "DD-PBE0": 0.57, "HSE06, relaxed": 0.55}, {"member": "cell 4, site 92 (In3Zn)", "note": "Its own metals are In2GaZn.", "r²SCAN": 0.37, "HSE06": 0.39, "DD-PBE0": 0.4, "HISS": 0.43, "HSE06, relaxed": 0.39}, {"member": "cell 5, site 102 (In2GaZn)", "note": "Its own metals are InGa2Zn.", "r²SCAN": 0.8, "HSE06": 0.85, "DD-PBE0": 0.87, "HISS": 0.89, "HSE06, relaxed": 0.84}, {"member": "cell 5, site 152 (InGaZn)", "r²SCAN": 0.53, "HSE06": 0.53, "DD-PBE0": 0.52, "HISS": 0.44, "HSE06, relaxed": 0.52}, {"member": "cell 5, site 159 (Ga2Zn)", "note": "Its own metals are InGaZn.", "r²SCAN": 0.68, "HSE06": 0.7, "DD-PBE0": 0.71, "HISS": 0.77, "HSE06, relaxed": 0.71}, {"member": "cell 5, site 74 (InZn3)", "r²SCAN": 0.27}, {"member": "cell 5, site 80 (InZn3)", "note": "Its own metals are In3Zn.", "r²SCAN": 0.82, "HSE06": 0.85, "DD-PBE0": 0.86, "HISS": 0.87, "HSE06, relaxed": 0.85}, {"member": "cell 5, site 89 (InZn3)", "HSE06": 0.56, "DD-PBE0": 0.57, "HISS": 0.61, "HSE06, relaxed": 0.56}, {"member": "cell 5, site 92 (In3Ga)", "r²SCAN": 0.43, "HSE06": 0.4, "DD-PBE0": 0.39, "HISS": 0.29, "HSE06, relaxed": 0.4}, {"member": "cell 5, site 96 (InGa2Zn)", "note": "Its own metals are In2Zn.", "r²SCAN": 0.46, "HSE06": 0.68, "DD-PBE0": 0.74, "HISS": 1.0, "HSE06, relaxed": 0.68}, {"member": "cell 6, site 119 (In3Zn)", "note": "Its own metals are In2Zn.", "r²SCAN": 0.7, "HSE06": 0.81, "DD-PBE0": 0.8, "HISS": 0.77, "HSE06, relaxed": 0.82}, {"member": "cell 6, site 131 (InGaZn2)", "r²SCAN": 0.49, "HSE06": 0.55, "HISS": 0.73, "HSE06, relaxed": 0.54}, {"member": "cell 6, site 132 (GaZn3)", "note": "Its own metals are Ga2Zn.", "r²SCAN": 1.18, "HSE06": 1.22, "DD-PBE0": 1.25, "HISS": 1.35, "HSE06, relaxed": 1.2}, {"member": "cell 6, site 149 (In3Ga)", "HSE06": 0.31, "DD-PBE0": 0.29, "HISS": 0.22, "HSE06, relaxed": 0.33}, {"member": "cell 6, site 161 (InGa3)", "note": "Its own metals are In2Ga.", "r²SCAN": 0.44, "HSE06": 0.55, "HISS": 0.72}, {"member": "cell 6, site 166 (InGaZn2)", "note": "Its own metals are Ga2Zn2.", "r²SCAN": 0.86, "HSE06": 0.83, "DD-PBE0": 0.82, "HISS": 0.75, "HSE06, relaxed": 0.84}, {"member": "cell 6, site 73 (In3Ga)", "r²SCAN": 0.29, "HSE06": 0.31, "DD-PBE0": 0.31, "HISS": 0.33}, {"member": "cell 7, site 105 (In2GaZn)", "note": "Its own metals are InGaZn2. Its defect led to a lower form of the cell.", "HSE06": 0.57, "DD-PBE0": 0.54, "HISS": 0.42, "HSE06, relaxed": 0.57}, {"member": "cell 7, site 114 (InGaZn2)", "note": "Its own metals are GaZn3. Its defect led to a lower form of the cell.", "r²SCAN": 0.28, "HSE06": 0.38, "DD-PBE0": 0.4, "HISS": 0.57, "HSE06, relaxed": 0.4}, {"member": "cell 7, site 117 (InGaZn)", "DD-PBE0": 0.64, "HISS": 0.7, "HSE06, relaxed": 0.64}, {"member": "cell 7, site 124 (InGaZn2)", "note": "Its own metals are InGaZn.", "r²SCAN": 0.51, "HSE06": 0.46, "DD-PBE0": 0.44, "HISS": 0.34, "HSE06, relaxed": 0.45}, {"member": "cell 7, site 126 (In3Ga)", "note": "Its own metals are GaZn3.", "r²SCAN": 0.45, "HSE06": 0.48, "DD-PBE0": 0.49, "HISS": 0.57, "HSE06, relaxed": 0.44}, {"member": "cell 7, site 140 (In2Ga)", "r²SCAN": 0.66, "HSE06": 0.67, "DD-PBE0": 0.67, "HISS": 0.67, "HSE06, relaxed": 0.67}, {"member": "cell 7, site 145 (In2Ga2)", "note": "Its defect led to a lower form of the cell.", "DD-PBE0": 0.22, "HISS": 0.22, "HSE06, relaxed": 0.23}, {"member": "cell 8, site 101 (InGaZn)", "note": "Its defect led to a lower form of the cell.", "r²SCAN": 0.57, "HSE06": 0.78, "DD-PBE0": 0.84, "HSE06, relaxed": 0.74}, {"member": "cell 8, site 111 (In2Zn2)", "r²SCAN": 0.93, "HSE06": 0.96, "DD-PBE0": 0.98, "HISS": 1.09, "HSE06, relaxed": 0.95}, {"member": "cell 8, site 114 (Ga2Zn)", "r²SCAN": 0.37, "HSE06": 0.41, "DD-PBE0": 0.44, "HISS": 0.53, "HSE06, relaxed": 0.43}, {"member": "cell 8, site 121 (GaZn2)", "r²SCAN": 0.95, "HSE06": 1.01, "DD-PBE0": 1.02, "HISS": 1.1, "HSE06, relaxed": 1.0}, {"member": "cell 8, site 126 (Ga2Zn)", "note": "Its own metals are GaZn2.", "r²SCAN": 0.91, "HSE06": 0.97, "DD-PBE0": 1.0, "HISS": 1.06, "HSE06, relaxed": 0.99}, {"member": "cell 8, site 155 (In3Zn)", "r²SCAN": 0.65, "HISS": 0.61}, {"member": "cell 8, site 160 (InZn3)", "note": "Its own metals are Ga2Zn.", "r²SCAN": 0.67, "HSE06": 0.77, "DD-PBE0": 0.81, "HISS": 1.01, "HSE06, relaxed": 0.77}, {"member": "cell 8, site 93 (In3Ga)", "note": "Its own metals are In2Zn2.", "r²SCAN": 0.57, "DD-PBE0": 0.59}]}, {"quantity": "the barrier of the lowest hop found at charge 0 (the vacancy moves), in eV", "methods_and_checks": ["Plane-wave PAW DFT, in periodic amorphous cells of about 72 metal atoms that a learned potential quenched and r²SCAN relaxed. r²SCAN found the structures, and the hybrids are single points there. DD-PBE0 has 1/ε∞ of exact exchange, and HISS is a double range-separated hybrid. \"HSE06, relaxed\" is no single point, but has each structure converged again in HSE06. At each charge DFT relaxed starting structures about the site, and for a full shell that stayed there a learned potential proposed more. The lowest form at the site was taken, which needn't be the lowest in the cell. Where hops were searched, it then settled, step by step, into any lower minimum that it reaches with its electrons kept, either over less than 0.2 eV or, if that minimum is no hop away, by a way no higher than its lowest hop. Values are for the settled form unless they say otherwise. A vacancy lies at that O site of the perfect film which is left over when all O are matched to those by the least movement, so it can move while trapped electrons stay on some of the same metals. An ionised one often settles at another site, and its main level then includes that move. Annealing, which wasn't done, would let an ionised one find lower sites and the glass close up further about it, and so raise its levels. A hop moves an O or H by over 1.5 Å to another site, or changes what an H is bonded to. It keeps any trapped electrons at every minimum and saddle on its way, and in r²SCAN has a barrier back of at least 0.15 eV. Its barrier is r²SCAN's highest saddle over the start, with no zero-point energy or correction for images. Where it has several, those within 0.1 eV of that one were tested too, and some lower ones, as where its prefactor is large. Its rate adds the waiting time over any of them that lengthens the wait by a quarter or more in some method. An untested one may still be the slowest. A rate is along that one way, and counts no time in any minimum but the start. A hop's end may fall further. A single hop may be undone, so these aren't the activation energies of diffusion. A hop is a site's lowest of its sort in r²SCAN, even where the defect would sooner ionise. A site has no value where none of that sort was converged, and may have none where its search suggests a lower one, so those that have one needn't be typical. Nor has it one in a method in which the hop is shallow, with a filled level at its start or a counted saddle over the conduction edge or within 0.3 eV of it. Against the RPA at the same structures, 36 barriers of defects with H were on average 12% lower in r²SCAN, and 7 to 8% in HSE06 and DD-PBE0, while HISS's scattered by 12%. For 24 of bare vacancies, the root mean square difference was 5% in HSE06 and DD-PBE0, 10% in r²SCAN and 14% in HISS. Converged again in cells eight times as large, in r²SCAN at the lower cutoff, 61 barriers moved by 0.10 eV (root mean square; 12% of their mean), and most where the defect rearranges the film widely. Nine more had saddles whose filled level lay over r²SCAN's conduction edge or within 0.3 eV of it, and at least four of those ionised. Even with their electrons kept at the defect, the nine fell by 25% on average (17% in HSE06 at those structures), and two by over 75%. We found no measured barrier or rate that is known to be this defect's, so these values are unchecked. Models of films' anneals and transistors' drift that were built on like calculations have missed their tests against measurements."], "members": [{"member": "cell 1, site 119 (In2Ga)", "note": "In r²SCAN it would probably ionise first.", "DD-PBE0": 1.46}, {"member": "cell 1, site 162 (In2Zn)", "note": "Its defect led to a lower form of the cell. In r²SCAN it would probably ionise first.", "DD-PBE0": 3.15}, {"member": "cell 1, site 77 (In2Zn2)", "note": "In r²SCAN it would probably ionise first.", "r²SCAN": 1.9, "HSE06": 2.05, "DD-PBE0": 2.05, "HISS": 2.03, "HSE06, relaxed": 2.05}, {"member": "cell 1, site 94 (In3)", "note": "In r²SCAN it would probably ionise first.", "r²SCAN": 2.24, "HSE06": 2.19, "DD-PBE0": 2.17, "HISS": 2.09, "HSE06, relaxed": 2.19}, {"member": "cell 2, site 100 (InGaZn)", "note": "In r²SCAN it would probably ionise first.", "DD-PBE0": 0.98, "HISS": 1.12}, {"member": "cell 2, site 136 (GaZn2)", "note": "In r²SCAN it would probably ionise first.", "DD-PBE0": 2.49}, {"member": "cell 2, site 148 (In2GaZn)", "note": "In r²SCAN it would probably ionise first.", "DD-PBE0": 1.36, "HISS": 1.68}, {"member": "cell 2, site 164 (InGaZn)", "note": "In r²SCAN it would probably ionise first.", "DD-PBE0": 1.22, "HSE06, relaxed": 1.04}, {"member": "cell 2, site 83 (InGaZn2)", "note": "In r²SCAN it would probably ionise first.", "HSE06": 2.03, "DD-PBE0": 2.15, "HISS": 2.39, "HSE06, relaxed": 2.04}, {"member": "cell 2, site 89 (Ga2Zn)", "HSE06": 0.68, "DD-PBE0": 0.7, "HISS": 0.83, "HSE06, relaxed": 0.69}, {"member": "cell 3, site 110 (In2Zn)", "note": "In r²SCAN it would probably ionise first.", "DD-PBE0": 1.93, "HISS": 2.35}, {"member": "cell 3, site 113 (InGa2)", "note": "In r²SCAN it would probably ionise first.", "DD-PBE0": 2.04, "HISS": 2.31}, {"member": "cell 3, site 119 (InGaZn2)", "r²SCAN": 0.3, "HSE06": 0.29, "DD-PBE0": 0.29, "HISS": 0.33, "HSE06, relaxed": 0.29}, {"member": "cell 3, site 151 (In3Zn)", "DD-PBE0": 1.5, "HISS": 1.62}, {"member": "cell 3, site 72 (In2GaZn)", "note": "In r²SCAN it would probably ionise first.", "DD-PBE0": 1.94, "HISS": 2.2, "HSE06, relaxed": 1.79}, {"member": "cell 3, site 99 (InZn2)", "note": "In r²SCAN it would probably ionise first.", "DD-PBE0": 0.96}, {"member": "cell 4, site 102 (Ga2Zn2)", "note": "In r²SCAN it would probably ionise first.", "DD-PBE0": 2.81, "HISS": 3.28}, {"member": "cell 4, site 106 (GaZn3)", "r²SCAN": 1.76, "HSE06": 1.83, "DD-PBE0": 1.87, "HISS": 2.05, "HSE06, relaxed": 1.84}, {"member": "cell 4, site 122 (In2Zn)", "note": "In r²SCAN it would probably ionise first.", "r²SCAN": 0.8, "HSE06": 0.94, "DD-PBE0": 0.98, "HISS": 1.14, "HSE06, relaxed": 0.93}, {"member": "cell 4, site 162 (InGaZn)", "note": "In r²SCAN it would probably ionise first.", "HSE06": 1.65, "DD-PBE0": 1.71, "HISS": 1.86, "HSE06, relaxed": 1.64}, {"member": "cell 4, site 92 (In3Zn)", "note": "In r²SCAN it would probably ionise first.", "r²SCAN": 1.58, "HSE06": 1.74, "DD-PBE0": 1.78, "HISS": 1.99, "HSE06, relaxed": 1.72}, {"member": "cell 5, site 102 (In2GaZn)", "note": "In r²SCAN it would probably ionise first.", "DD-PBE0": 2.15}, {"member": "cell 5, site 159 (Ga2Zn)", "HSE06": 0.69, "DD-PBE0": 0.79, "HISS": 0.99, "HSE06, relaxed": 0.69}, {"member": "cell 5, site 89 (InZn3)", "note": "In r²SCAN it would probably ionise first."}, {"member": "cell 5, site 92 (In3Ga)", "note": "In r²SCAN it would probably ionise first.", "DD-PBE0": 1.88, "HISS": 2.27}, {"member": "cell 6, site 119 (In3Zn)", "note": "In r²SCAN it would probably ionise first.", "DD-PBE0": 2.2}, {"member": "cell 6, site 132 (GaZn3)", "note": "In r²SCAN it would probably ionise first.", "r²SCAN": 1.64, "HSE06": 1.7, "DD-PBE0": 1.72, "HISS": 1.79, "HSE06, relaxed": 1.7}, {"member": "cell 6, site 149 (In3Ga)", "note": "In r²SCAN it would probably ionise first.", "HSE06": 1.31, "DD-PBE0": 1.32, "HISS": 1.35, "HSE06, relaxed": 1.29}, {"member": "cell 6, site 161 (InGa3)", "note": "In r²SCAN it would probably ionise first.", "DD-PBE0": 1.54}, {"member": "cell 6, site 73 (In3Ga)", "note": "In r²SCAN it would probably ionise first.", "DD-PBE0": 0.7, "HISS": 0.66}, {"member": "cell 6, site 92 (In2GaZn)", "note": "In r²SCAN it would probably ionise first.", "DD-PBE0": 2.51}, {"member": "cell 7, site 105 (In2GaZn)", "note": "Its defect led to a lower form of the cell. In r²SCAN it would probably ionise first.", "HSE06": 1.81, "DD-PBE0": 1.87, "HISS": 2.05}, {"member": "cell 7, site 114 (InGaZn2)", "note": "Its defect led to a lower form of the cell. In r²SCAN it would probably ionise first.", "r²SCAN": 1.38, "HSE06": 1.34, "DD-PBE0": 1.35, "HISS": 1.38, "HSE06, relaxed": 1.32}, {"member": "cell 7, site 117 (InGaZn)", "note": "In r²SCAN it would probably ionise first.", "DD-PBE0": 1.92}, {"member": "cell 7, site 140 (In2Ga)", "note": "In r²SCAN it would probably ionise first.", "DD-PBE0": 2.55, "HISS": 2.9}, {"member": "cell 7, site 145 (In2Ga2)", "note": "Its defect led to a lower form of the cell. In r²SCAN it would probably ionise first.", "DD-PBE0": 1.34, "HISS": 1.61, "HSE06, relaxed": 1.2}, {"member": "cell 7, site 153 (InGaZn)", "note": "In r²SCAN it would probably ionise first.", "DD-PBE0": 2.89}, {"member": "cell 8, site 101 (InGaZn)", "note": "Its defect led to a lower form of the cell. In r²SCAN it would probably ionise first.", "HSE06": 3.09, "DD-PBE0": 3.25, "HISS": 3.73, "HSE06, relaxed": 3.07}, {"member": "cell 8, site 111 (In2Zn2)", "note": "In r²SCAN it would probably ionise first.", "DD-PBE0": 1.47, "HISS": 1.74}, {"member": "cell 8, site 114 (Ga2Zn)", "note": "In r²SCAN it would probably ionise first.", "r²SCAN": 1.69, "HSE06": 1.8, "DD-PBE0": 1.86, "HISS": 2.16, "HSE06, relaxed": 1.79}, {"member": "cell 8, site 126 (Ga2Zn)", "note": "In r²SCAN it would probably ionise first.", "DD-PBE0": 1.46}, {"member": "cell 8, site 155 (In3Zn)", "HSE06": 1.43, "DD-PBE0": 1.53, "HISS": 1.8, "HSE06, relaxed": 1.42}, {"member": "cell 8, site 160 (InZn3)", "note": "In r²SCAN it would probably ionise first.", "DD-PBE0": 1.78}, {"member": "cell 8, site 93 (In3Ga)", "note": "In r²SCAN it would probably ionise first.", "HSE06": 2.34, "DD-PBE0": 2.44, "HISS": 2.74}]}, {"quantity": "the barrier of the lowest hop found at charge 0 (the O about it rearrange, while its electrons stay on the same two metals), in eV", "methods_and_checks": ["Plane-wave PAW DFT, in periodic amorphous cells of about 72 metal atoms that a learned potential quenched and r²SCAN relaxed. r²SCAN found the structures, and the hybrids are single points there. DD-PBE0 has 1/ε∞ of exact exchange, and HISS is a double range-separated hybrid. \"HSE06, relaxed\" is no single point, but has each structure converged again in HSE06. At each charge DFT relaxed starting structures about the site, and for a full shell that stayed there a learned potential proposed more. The lowest form at the site was taken, which needn't be the lowest in the cell. Where hops were searched, it then settled, step by step, into any lower minimum that it reaches with its electrons kept, either over less than 0.2 eV or, if that minimum is no hop away, by a way no higher than its lowest hop. Values are for the settled form unless they say otherwise. A vacancy lies at that O site of the perfect film which is left over when all O are matched to those by the least movement, so it can move while trapped electrons stay on some of the same metals. An ionised one often settles at another site, and its main level then includes that move. Annealing, which wasn't done, would let an ionised one find lower sites and the glass close up further about it, and so raise its levels. A hop moves an O or H by over 1.5 Å to another site, or changes what an H is bonded to. It keeps any trapped electrons at every minimum and saddle on its way, and in r²SCAN has a barrier back of at least 0.15 eV. Its barrier is r²SCAN's highest saddle over the start, with no zero-point energy or correction for images. Where it has several, those within 0.1 eV of that one were tested too, and some lower ones, as where its prefactor is large. Its rate adds the waiting time over any of them that lengthens the wait by a quarter or more in some method. An untested one may still be the slowest. A rate is along that one way, and counts no time in any minimum but the start. A hop's end may fall further. A single hop may be undone, so these aren't the activation energies of diffusion. A hop is a site's lowest of its sort in r²SCAN, even where the defect would sooner ionise. A site has no value where none of that sort was converged, and may have none where its search suggests a lower one, so those that have one needn't be typical. Nor has it one in a method in which the hop is shallow, with a filled level at its start or a counted saddle over the conduction edge or within 0.3 eV of it. Against the RPA at the same structures, 36 barriers of defects with H were on average 12% lower in r²SCAN, and 7 to 8% in HSE06 and DD-PBE0, while HISS's scattered by 12%. For 24 of bare vacancies, the root mean square difference was 5% in HSE06 and DD-PBE0, 10% in r²SCAN and 14% in HISS. Converged again in cells eight times as large, in r²SCAN at the lower cutoff, 61 barriers moved by 0.10 eV (root mean square; 12% of their mean), and most where the defect rearranges the film widely. Nine more had saddles whose filled level lay over r²SCAN's conduction edge or within 0.3 eV of it, and at least four of those ionised. Even with their electrons kept at the defect, the nine fell by 25% on average (17% in HSE06 at those structures), and two by over 75%. We found no measured barrier or rate that is known to be this defect's, so these values are unchecked. Models of films' anneals and transistors' drift that were built on like calculations have missed their tests against measurements."], "members": [{"member": "cell 3, site 145 (Ga2Zn)", "note": "In r²SCAN it would probably ionise first.", "r²SCAN": 2.55, "HSE06": 2.64, "DD-PBE0": 2.68, "HISS": 2.86, "HSE06, relaxed": 2.64}, {"member": "cell 5, site 80 (InZn3)", "r²SCAN": 0.31, "HSE06": 0.33, "DD-PBE0": 0.34, "HSE06, relaxed": 0.33}]}]}